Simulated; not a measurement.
{"formula": "Y7SiS5", "space_group": "Cmcm", "property": "orbital make-up of the electronic states", "method": {"name": "r²SCAN, with Löwdin's projections of the states", "program": "our DFT code", "known_error": "In our tests on 61 crystals, our DFT code and VASP agreed within 0.05 eV on a centre and 1 point on a share nine times in ten, but another choice of orbitals often changes a share by 10 to 60% of itself, and typically moves a centre by 0.1 eV, or by 0.3 for an early metal's d and 0.7 for a metal's p."}, "notes": ["Our DFT code projects the states on free atoms' orbitals, made orthogonal by Löwdin's method, and our own script averages over energy, so counts and shares are approximate.", "A shell's centre is the mean energy of the middle 80% of its filled states, over all its element's atoms, and its marks are the means around their 10% and 90% points. Its count includes its share of the bonds, so a formally empty shell has one too.", "Energies are from the Fermi level, and states are counted down to −17 eV. A shell may have gaps between its marks, so its centre is a mean and needn't be a level. Weight in a distant band can pull a mark far out, and the centre too.", "Densities of states are of both spins, and are converged to about 5%, except beside narrow peaks and in dips. Those at the Fermi level are averaged over about 0.1 eV, so beside a steep edge they take in its tail.", "The rest of the states lies in shells that aren't named, such as most elements' outer s, or in no orbital, as between the atoms. Most metals' empty p shells aren't projected on, so their neighbours' counts and shares take in part of that weight.", "The d shell of Y is wide enough to take in part of the neighbours' states, so its weight in the filled states and at the Fermi level can be too high."], "structure": {"cell": {"a": 3.939, "b": 12.801, "c": 23.115}, "sites": [["Y", "4c", 0, 0.4661, 0.25], ["Y", "8f", 0, 0.0944, 0.615], ["Y", "8f", 0, 0.1865, 0.1784], ["Y", "8f", 0, 0.3616, 0.5371], ["Si", "4c", 0, 0.8045, 0.25], ["S", "4a", 0, 0, 0], ["S", "8f", 0, 0.2747, 0.0712], ["S", "8f", 0, 0.4527, 0.642]], "relaxed_in": "r²SCAN", "starting_structure": "a calculated one from the Alexandria database"}, "values": {"filled_shells": {"Y 4d": {"electrons_per_atom": 2.1, "centre_eV": null, "lower_mark_eV": null, "upper_mark_eV": -0.3}, "Si 3p": {"electrons_per_atom": 3.2, "centre_eV": -2.21, "lower_mark_eV": -2.9, "upper_mark_eV": -1.1}, "S 3p": {"electrons_per_atom": 4.6, "centre_eV": -5.35, "lower_mark_eV": -6.4, "upper_mark_eV": -4.5}}, "states_at_the_fermi_level_per_eV_per_atom": 0.49, "mean_states_per_eV_per_atom_in_ranges_from_the_fermi_level": {"−1.5 to 0 eV": 0.38, "−0.3 to 0 eV": 0.54, "0 to 0.3 eV": 0.57, "0 to 1.5 eV": 0.53}, "shares_at_the_fermi_level_percent": {"Y 4d": 84, "S 3p": 5, "Si 3p": 1, "the rest": 10}, "states_at_the_fermi_level_per_eV_per_atom_of_its_element": {"Y 4d": 0.76, "Si 3p": 0.094, "S 3p": 0.061}}, "ground_state": {"method": "r²SCAN", "program": "our DFT code", "energy_above_hull_meV_per_atom": 22, "magnetic_order": "none"}, "notes_on_the_results": {"notes": ["Part of Y 4d lies far down, among the s bands, which pull its lower mark down to −9.7 eV, and can pull its centre too, which comes out at −3.20 eV, so neither is given as a value.", "Within 1.5 eV of the Fermi level the density of states, per eV and atom and averaged over about 0.1 eV, is highest (0.85) at the upper end of that range. Within 1.5 eV of the Fermi level it is lowest (0.19) at −1.30 eV."]}, "run_times": {"this_property": ["Our DFT code, r²SCAN single point with density of states (26 atoms, 300 k-points, 867-point k-mesh for the density of states): 2.1 min on 16 vCPUs (AMD EPYC)."]}}